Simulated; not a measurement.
{"formula": "LiYP4O12", "space_group": "C2/c", "property": "elastic stiffness", "method": {"name": "r²SCAN, from the stresses under strains of about 1% with the atoms relaxed, at 0 K", "program": "dft", "known_error": "In our tests of r²SCAN on semiconductors and insulators without moments, the bulk modulus was typically 6% from the measured one (167 crystals), and the shear modulus 4%, mostly too high (57)."}, "notes": ["The constants are the independent ones, in Voigt's notation, with x along a and y in the plane of a and b.", "The first three moduli are a polycrystal's, as Hill's means of Reuss's and Voigt's bounds, and they give the sound speeds and the Debye temperature. The hydrostatic bulk modulus is a single crystal's, in the limit of zero pressure. The minimum conductivity is Cahill's estimate of what vibrations alone would carry in the same solid fully disordered, at high temperature, and isn't the crystal's.", "An elastically stable crystal can still have unstable vibrations.", "The remaining notes are on the crystal's structure and ground state.", "The gap in r²SCAN is typically 20 to 30% too narrow, by our tests."], "structure": {"cell": {"a": 16.26, "b": 7.025, "c": 9.581, "beta": 126.13}, "sites": [["Li", "4e", 0, 0.2065, 0.25], ["Y", "4e", 0, 0.7028, 0.25], ["P", "8f", 0.1372, 0.0531, 0.615], ["P", "8f", 0.1461, 0.3489, 0.1953], ["O", "8f", 0.0646, 0.0038, 0.4271], ["O", "8f", 0.0703, 0.4149, 0.2244], ["O", "8f", 0.1129, 0.2171, 0.683], ["O", "8f", 0.1279, 0.3833, 0.0261], ["O", "8f", 0.1567, 0.1245, 0.2338], ["O", "8f", 0.2449, 0.0792, 0.6477]], "relaxed_in": "r²SCAN", "starting_structure": "a calculated one from the Materials Project"}, "values": {"bulk_modulus_GPa": 60.2, "shear_modulus_GPa": 37.5, "young_modulus_GPa": 93.2, "poisson_ratio": 0.24, "elastically_stable": true, "elastic_constants_GPa": {"C11": 130, "C12": 35.9, "C13": 39.0, "C22": 138, "C23": 10.9, "C33": 115, "C44": 23.1, "C55": 38.4, "C66": 37.0, "C15": 12.8, "C25": -1.8, "C35": 14.0, "C46": 0.2}, "density_g_per_cm3": 3.09, "hydrostatic_bulk_modulus_GPa": 58.8, "bulk_modulus_bounds_GPa": [58.8, 61.7], "shear_modulus_bounds_GPa": [35.5, 39.5], "universal_anisotropy_index": 0.62, "bulk_over_shear_modulus": 1.6, "young_moduli_along_x_y_z_GPa": [107, 127, 101], "linear_compressibilities_along_x_y_z_per_TPa": [4.41, 5.5, 7.11], "longitudinal_sound_speed_km_per_s": 5.97, "transverse_sound_speed_km_per_s": 3.48, "mean_sound_speed_km_per_s": 3.86, "debye_temperature_K": 498, "minimum_lattice_thermal_conductivity_W_per_m_K": 1.4}, "measured": ["Measured: density 3.106 g/cm³ (single crystal, 298 K, single-crystal X-ray diffraction)."], "ground_state": {"method": "r²SCAN", "program": "dft", "energy_above_hull_meV_per_atom": 0, "magnetic_order": "none"}, "run_times": {"this_property": ["r²SCAN relaxation in a fixed cell for the elastic constants, 9 runs (36 atoms, 45 k-points): from 13 s (2 steps) to 42 s (8 steps) on 16 vCPUs (AMD EPYC), summing to 4.6 min."]}}